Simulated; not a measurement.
{"formula": "BaWN3", "space_group": "P1", "property": "orbital make-up of the electronic states", "method": {"name": "r²SCAN, with Löwdin's projections of the states", "program": "our DFT code", "known_error": "In our tests on 61 crystals, our DFT code and VASP agreed within 0.05 eV on a centre and 1 point on a share nine times in ten, but another choice of orbitals often changes a share by 10 to 60% of itself, and typically moves a centre by 0.1 eV, or by 0.3 for an early metal's d and 0.7 for a metal's p."}, "notes": ["Our DFT code projects the states on free atoms' orbitals, made orthogonal by Löwdin's method, and our own script averages over energy, so counts and shares are approximate.", "A shell's centre is the mean energy of the middle 80% of its filled states, over all its element's atoms, and its marks are the means around their 10% and 90% points. Its count includes its share of the bonds, so a formally empty shell has one too.", "What a shell has below the lowest energy that is counted, as in the 2s bands of N, O and F, is left out, so its count can be short.", "Energies are from the valence-band top, and states are counted down to −12 eV, or −17 for Ba 5p. A shell may have gaps between its marks, so its centre is a mean and needn't be a level. Weight in a distant band can pull a mark far out, and the centre too.", "The shares of the highest filled and the lowest empty state are means over any states that are degenerate with them. Those within 0.3 eV can differ, since a flatter band nearby can outweigh that state.", "The rest of the states lies in shells that aren't named, such as most elements' outer s, or in no orbital, as between the atoms. Most metals' empty p shells aren't projected on, so their neighbours' counts and shares take in part of that weight.", "The empty d shell of Ba is projected on for the shares, and not for the counts.", "The d shell of Ba is wide enough to take in part of the neighbours' states, so its weight in the filled states can be too high.", "These states are calculated without spin–orbit coupling, which would split Ba 5p and W 5d.", "The remaining notes are on the crystal's structure and ground state.", "The gap in r²SCAN is typically 20 to 30% too narrow, by our tests.", "With spin–orbit coupling a gap in r²SCAN is usually too narrow, so it needn't be nearer the real one than the gap without."], "caution": "The crystal's structure or ground state is in some doubt; see the notes after the results.", "values": {"filled_shells": {"Ba 5p": {"electrons_per_atom": 6.0, "centre_eV": -12.49, "lower_mark_eV": -13.5, "upper_mark_eV": -11.5}, "W 5d": {"electrons_per_atom": 3.7, "centre_eV": -4.01, "lower_mark_eV": -6.6, "upper_mark_eV": -1.7}, "N 2p": {"electrons_per_atom": 4.0, "centre_eV": -3.25, "lower_mark_eV": -6.2, "upper_mark_eV": -0.7}}, "shares_within_0.3_eV_of_the_valence_band_top_percent": {"N 2p": 82, "W 5d": 7, "Ba 5d": 5, "the rest": 5}, "shares_within_0.3_eV_of_the_conduction_band_bottom_percent": {"W 5d": 63, "N 2p": 19, "Ba 5d": 11, "the rest": 8}, "shares_of_the_highest_filled_state_percent": {"N 2p": 86, "W 5d": 5, "Ba 5d": 4, "the rest": 5}, "shares_of_the_lowest_empty_state_percent": {"W 5d": 68, "N 2p": 15, "Ba 5d": 9, "the rest": 8}}, "structure": {"cell": {"a": 5.654, "b": 6.469, "c": 6.652, "alpha": 61.06, "beta": 67.77, "gamma": 68.44}, "sites": [["Ba", "1a", 0, 0, 0], ["Ba", "1a", 0.3891, 0.6183, 0.5588], ["W", "1a", 0.3105, 0.2619, 0.2344], ["W", "1a", 0.7438, 0.0398, 0.5669], ["N", "1a", 0.0732, 0.098, 0.5161], ["N", "1a", 0.1754, 0.5461, 0.0348], ["N", "1a", 0.4619, 0.0434, 0.0788], ["N", "1a", 0.5478, 0.0792, 0.8487], ["N", "1a", 0.5794, 0.2886, 0.3204], ["N", "1a", 0.8224, 0.7574, 0.5423]], "relaxed_in": "r²SCAN", "starting_structure": "a calculated one from the Alexandria database"}, "ground_state": {"method": "r²SCAN", "program": "our DFT code", "energy_above_hull_meV_per_atom": 85, "magnetic_order": "none"}, "notes_on_the_results": {"notes": ["The highest energy at which Ba 5p holds most of the states is −11.90 eV, and the next band begins 0.05 eV above that.", "The remaining notes are on the crystal's structure and ground state.", "Another structure of this formula, one from the Materials Project in space group P2_1/c, lies 48 meV per atom below the crystal."]}, "run_times": {"this_property": ["Our DFT code, r²SCAN single point with density of states, 2 runs (10 atoms, 5×5×5 k-mesh, 1,100-point k-mesh for the density of states): 72 to 76 s each on 16 vCPUs (Intel Xeon).", "Of these, the runs added for the analysis of the shells (methods run: r²SCAN) used 20 vCPU-minutes.", "Of these, the runs added for the analysis of the band edges (methods run: r²SCAN) used 19 vCPU-minutes.", "A calculation may also rest on runs that weren't added for it."]}}